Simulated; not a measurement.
{"material": "amorphous Ta₅₄Al₂₉Ti₁₇ oxide", "family": "optical oxide films and glasses", "design": {"base": "Ta", "second": "Al", "second_percent": 29, "third": "Ti", "third_percent": 17, "fourth": null, "fourth_percent": 0}, "nominal_atomic_percent": {"Al": 9.28, "O": 68.0, "Ta": 17.28, "Ti": 5.44}, "method": "The learned potential PET-MAD-S 1.6 cooled 6 melts of about 99 atoms (starting temperature 4000 to 4500 K) at 88 to 99 K/ps, with its pressure corrected to DFT's, to 45% of their starting temperature, and then to 300 K in a few ps. r²SCAN+rVV10 then relaxed each glass's atoms and volume at 0 K. Springs kept the hot anions from pairing. So fast a quench leaves more disorder than a real glass has, and the composition may really crystallise or unmix. VASP then calculated the cells in r²SCAN+rVV10 at one k-point, without spin. A cell counts as relaxed if no force is over 0.15 eV/Å. A learned potential proposes how the ions follow a strain or a field, and directions in which it slides are pinned. That can leave one cell's modulus a fifth too high. The moduli are Voigt's averages, an upper bound. Neighbours are counted within 1.32 times the cation's usual distance to its three nearest anions, and their means are over the cations. The mean bond length averages each kind of bond's median. The formation energy is from the elements' crystals and molecules, whose runs had their own cutoff and k-meshes, with no correction. The electrons' responses are plain r²SCAN's. The spectrum is of independent electrons on a finer mesh, with the empty bands raised by HSE06's shift. Tauc's line is fitted where α is 30,000 to 200,000 per cm, and no gap is given where it ends well below the cells' lowest transitions. The index is at 633 nm, from ε∞ in a finite field, with that spectrum's dispersion.", "check_against_measurements": {"summary": "Against measurements on dense films and bulk glasses of oxides and oxynitrides, this method's mean error, and its root-mean-square error in a change, were: density 1% low and 5% (45 cases); Young's modulus 18% low and 21% (29 cases); index 1% high and 3% (34 cases); dielectric constant κ 3% low and 37% (76 cases); Tauc gap 13% low and 23% (31 cases, and 1 with no value). Over amorphous materials of all sorts, they were 1% high and 2% for 50 bond lengths, and 1% high and 13% for 53 coordination numbers. No formation energy or thermal conductivity was compared.", "properties": {"density": {"bar": "met", "least_change_taken_as_resolved": "12%"}, "Young's modulus": {"bar": "missed, with an error in a change of 21% (23% among films), against a bar of 11% and 64% for predicting no change", "least_change_taken_as_resolved": "26%"}, "refractive index": {"bar": "missed, with an error in a change of 4.1% among films, against a bar of 3.5% and 19% for predicting no change", "least_change_taken_as_resolved": "7%"}, "dielectric constant κ": {"bar": "missed, with an error in a change of 37% (45% among films), against a bar of 15% and 90% for predicting no change", "least_change_taken_as_resolved": "57%"}, "Tauc gap": {"bar": "missed, with an error in a change of 23%, against a bar of 9% and 39% for predicting no change", "least_change_taken_as_resolved": "26%"}, "mean bond length": {"bar": "missed, with an error in a change of 2.7% among films, against a bar of 2% and 22% for predicting no change", "least_change_taken_as_resolved": "4%"}, "mean coordination number": {"bar": "missed, with an error in a change of 13% (15% among films), against a bar of 10% and 69% for predicting no change", "least_change_taken_as_resolved": "17%"}}}, "density_g_per_cm3": {"mean": 6.122, "standard_error": 0.109, "cells": 6}, "youngs_modulus_gpa": {"mean": 109.816, "standard_error": 5.85, "cells": 6}, "refractive_index": {"mean": 2.027, "standard_error": 0.028, "cells": 4}, "static_dielectric_constant": {"mean": 15.322, "standard_error": 1.176, "cells": 4}, "tauc_gap_ev": {"mean": 4.495, "standard_error": 0.164, "cells": 4}, "mean_coordination": {"mean": 5.305, "standard_error": 0.064, "cells": 6}, "mean_bond_length_angstrom": {"mean": 1.914, "standard_error": 0.004, "cells": 6}, "formation_energy_ev_per_atom": {"mean": -3.105, "standard_error": 0.004, "cells": 6}, "reuss_lower_bound_on_youngs_modulus_gpa": 100.916, "neighbours": {"Al": {"O": {"number": 4.655, "median_distance_angstrom": 1.803}}, "O": {"Al": {"number": 0.634, "median_distance_angstrom": 1.803}, "Ta": {"number": 1.443, "median_distance_angstrom": 1.962}, "Ti": {"number": 0.418, "median_distance_angstrom": 1.916}}, "Ta": {"O": {"number": 5.66, "median_distance_angstrom": 1.962}}, "Ti": {"O": {"number": 5.281, "median_distance_angstrom": 1.916}}}, "spectrum": {"note": "Near and below the gap it includes the defect states that so fast a quench leaves.", "photon_energy_ev": [3.5, 4.0, 4.5, 5.0, 5.5, 6.0, 6.5, 7.0, 7.5], "epsilon_2": [0.0, 0.0, 0.042, 0.434, 1.452, 3.006, 4.041, 4.685, 4.691]}, "notes_on_the_results": {"remarks": ["HSE06's highest filled and lowest empty levels at Γ, which may be a defect's, lie 4.40, 4.32, 4.27, 4.63 eV apart in the cells. It puts the six levels on each side of the gap 1.21 eV further apart, on average, than r²SCAN does.", "Tauc's line is fitted to the cells' mean r²SCAN spectrum of independent electrons, raised by that much, where α is 30,000 to 200,000 cm⁻¹. α first reaches 10,000 cm⁻¹ at 4.65 eV and 100,000 cm⁻¹ at 5.30 eV.", "The cells' own indices are 1.986, 1.992, 2.107, 2.022, and those cells' mean density is 6.103 g/cm³."]}, "run_times": ["melt and quench on the learned potential PET-MAD-S 1.6 (with VASP's single points, to correct its pressure), 6 runs (97 to 103 atoms): 5,691 to 6,583 s each on 4 vCPUs (AMD EPYC).", "r²SCAN+rVV10 relaxation in VASP, 6 runs (97 to 103 atoms): 444 to 2,624 s each on 16 vCPUs (AMD EPYC, Intel Xeon).", "r²SCAN response to a field in VASP, 4 runs (97 to 100 atoms): 1,545 to 2,789 s each on 16 vCPUs (AMD EPYC).", "r²SCAN+rVV10 force constants in VASP, 4 runs (97 to 100 atoms): 546 to 872 s each on 16 vCPUs (AMD EPYC, Intel Xeon).", "r²SCAN+rVV10 elastic constants in VASP, 6 runs (97 to 103 atoms): 770 to 1,611 s each on 16 vCPUs (AMD EPYC, Intel Xeon).", "HSE06 levels in VASP, 4 runs (97 to 100 atoms): 164 to 344 s each on 16 vCPUs (AMD EPYC, Intel Xeon).", "r²SCAN optical spectrum in VASP, 4 runs (97 to 100 atoms): 427 to 977 s each on 16 vCPUs (AMD EPYC, Intel Xeon).", "r²SCAN response to a field in VASP (again, by damped steps, as the Born charges had missed their sum rule) (100 atoms): 1,703 s on 16 vCPUs (Intel Xeon)."]}